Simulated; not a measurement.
{"formula": "TaMoGaC", "space_group": "P-6m2", "property": "electric field gradients and quadrupole couplings", "method": {"name": "r²SCAN", "program": "dft", "known_error": "In our tests on 74 crystals, 83 quadrupole couplings of various elements lay typically 10% from the measured ones, and within 25% four times in five, though small ones can be far off."}, "notes": ["The gradients are for atoms at rest. Vzz is the tensor's principal value of largest size. A coupling is the size of eQVzz/h, for the isotope's tabulated quadrupole moment Q (Stone, IAEA, INDC(NDS)-0833, 2021). A site's number counts its element's sites in the structure's order.", "Spin–orbit coupling is left out, which can move the gradients at and beside Ta. In our tests it moved some heavy elements' by next to nothing, and Bi's in Bi₂Se₃ by over half."], "caution": "Some of these results are doubtful; see the notes after them.", "structure": {"cell": {"a": 3.111, "c": 13.142}, "sites": [["Ta", "2g", 0, 0, 0.3367], ["Mo", "2h", "1/3", "2/3", 0.1593], ["Ga", "1a", 0, 0, 0], ["Ga", "1d", "1/3", "2/3", 0.5], ["C", "2i", "2/3", "1/3", 0.244]], "relaxed_in": "r²SCAN", "starting_structure": "a calculated one from the Open Quantum Materials Database"}, "values": {"sites": {"Ta": {"Vzz_1e21_V_per_m2": 7.51, "asymmetry": 0.0, "isotope": "181Ta", "quadrupole_coupling_size_MHz": 576, "highest_NQR_line_MHz": 123}, "Mo": {"Vzz_1e21_V_per_m2": 0.35, "asymmetry": 0.0, "isotope": "95Mo", "quadrupole_coupling_size_MHz": 0.186, "highest_NQR_line_MHz": 0.056}, "Ga1": {"Vzz_1e21_V_per_m2": -12.8, "asymmetry": 0.0, "Vzz_axis": "along c", "isotope": "69Ga", "quadrupole_coupling_size_MHz": 53.0, "highest_NQR_line_MHz": 26.5}, "Ga2": {"Vzz_1e21_V_per_m2": -11.9, "asymmetry": 0.0, "Vzz_axis": "along c", "isotope": "69Ga", "quadrupole_coupling_size_MHz": 49.3, "highest_NQR_line_MHz": 24.7}, "C": {"Vzz_1e21_V_per_m2": 0.06, "asymmetry": 0.0}}}, "ground_state": {"method": "r²SCAN", "program": "dft", "energy_above_hull_meV_per_atom": 89, "magnetic_order": "none"}, "notes_on_the_results": {"notes": ["By Löwdin's projections, Ga1's p orbital along the axis of Vzz holds 0.96 electrons, and the two across it 0.63 each on average; Ga2's p orbital along the axis of Vzz holds 0.99 electrons, and the two across it 0.67 each on average. These counts move charge from anions to cations, so they compare only between sites with like neighbours, and to about 0.03 electron. In our tests such counts followed large changes of a gradient, but not always those of about 10%.", "At Ta, Mo and C, a coarser mesh of k-points may change the gradient by up to a quarter, or by 0.04 × 10²¹ V/m² where it is small."]}, "run_times": {"this_property": ["r²SCAN single point with electric field gradients (8 atoms, 4,732 k-points): 20 s on 16 vCPUs (Intel Xeon).", "r²SCAN single point with electric field gradients (8 atoms, 2,000 k-points): 47 s on 4 vCPUs (Intel Xeon).", "r²SCAN single point (8 atoms, 1,024 k-points): 37 s on 4 vCPUs (Intel Xeon).", "Together these used 11 vCPU-minutes."]}}